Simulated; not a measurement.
{"title": "SiHCl₃(g) → SiHCl₂* + Cl*, at the two atoms of one dimer (bare Ge and bare Ge) on otherwise H-covered Si₀.₅Ge₀.₅(001)-2×1, strained to the lattice of Si (−2.0%)", "sort": "dissociative adsorption", "process": "epitaxy on Si₀.₅Ge₀.₅ from the vapour, or its doping, pretreatment or contamination", "equation": "SiHCl₃(g) → SiHCl₂* + Cl*", "surface": "H-covered Si₀.₅Ge₀.₅(001)-2×1, strained to the lattice of Si (−2.0%): rows of dimers, eight to a cell. Each dangling bond bears H, except at the reacting site. The site is the two atoms of one dimer (Ge and Ge), which are bare. What it costs to uncover a site isn't counted. In the equation, * marks a group on the surface.", "molecules": ["trichlorosilane"], "series": [{"series": "dissociative adsorption, as the crystal changes (reaction: SiHCl₃(g) → SiHCl₂* + Cl*; face: (001)-2×1; cover of the other sites: H; strain: that of growth on Si; at the two atoms of one dimer (bare Ge and bare Ge))", "what_changes": "the crystal", "here": "Si₀.₅Ge₀.₅"}, {"series": "dissociative adsorption, as the site's atoms change (reaction: SiHCl₃(g) → SiHCl₂* + Cl*; crystal: Si₀.₅Ge₀.₅; face: (001)-2×1; cover of the other sites: H; site: the two atoms of one dimer; strain: that of growth on Si)", "what_changes": "the site's atoms", "here": "at the two atoms of one dimer (bare Ge and bare Ge)"}, {"series": "dissociative adsorption, as the reaction changes (crystal: Si₀.₅Ge₀.₅; face: (001)-2×1; cover of the other sites: H; strain: that of growth on Si; at the two atoms of one dimer (bare Ge and bare Ge))", "what_changes": "the reaction", "here": "SiHCl₃(g) → SiHCl₂* + Cl*"}], "method": {"slab": "The slab has 7 atomic layers, and was built, before its strain, at the weighted mean of the r²SCAN+rVV10 lattice constants of Si and Ge. Its atoms are in one fixed random arrangement, apart from the site's, and other arrangements would give other values. Its lowest two layers are held, as is the underside's ending of H. The top's reconstruction and cover were chosen, and weren't tested against others. For this record DFT relaxed all but the 64 held atoms of the slab's 158 (Ge₅₇Si₅₅H₄₆), in a periodic cell of 15.37 by 15.37 Å at 90° (2.36 nm²) that is 27.5 Å high.", "dft": "Plane-wave PAW DFT in our DFT code, with a cutoff of 510 eV (around which the plane waves fade out), the single k-point (0.25, 0.25), Gaussian smearing of 0.02 eV and a dipole correction. Each gas is one molecule in a box, at the same cutoff. Structures were converged on r²SCAN+rVV10's own forces, to 0.03 eV/Å unless a doubt says otherwise, by our optimiser, in which a learned potential only chooses the next point. Each energy is then a single point with a search for lower electronic states, magnetic ones included. The values in HSE06-D3(BJ), rev-vdW-DF2 and RPBE are such single points on r²SCAN+rVV10's structures, and not those methods' own minima or saddles. RPBE has no dispersion term, so can put a state that dispersion binds, as it does a large adsorbed molecule, far too high.", "search": "Paths were searched with the potential PET-MAD (PET-MAD-S 1.6, learned from r²SCAN without spin), with D3(BJ) added. From 2 choices of reacting atoms it relaxed 112 poses with the bonds half made, tried to climb from 19 of them to saddles, and drove the bonds from 10 other starts, and found 7 paths, repeats included. 2 of the lowest paths were then tried in DFT. The record gives one that runs downhill from the gas if there is one, and otherwise the lowest, preferring those without side reactions. Each saddle has a negative curvature in DFT, and was followed down on both sides. A lower path, or another reaction altogether, may exist. Any barrier between the gas and the path's start wasn't searched for in DFT.", "clusters": "A value “on a cluster” is the slab's in HSE06-D3(BJ), plus the named method's less HSE06-D3(BJ)'s on H13Cl3Ge6Si4, which is cut from each structure around the reacting atoms, with H on its 12 cut bonds. A gas is its own cluster. Those runs are our DFT code's, all-electron and scalar-relativistic, with the functionals in x2c-TZVPPall with added diffuse functions, and with no counterpoise correction. Whatever the cluster leaves out, such as most of a molecule's binding by dispersion, stays the hybrid's. As a test of the cut, the change from r²SCAN+rVV10 to HSE06-D3(BJ) in the barrier differs by 0.05 eV between cluster and slab, or 11% of that value.", "zero_point_terms": "They are harmonic, from the vibrations of 11 atoms at and around the reacting bonds, with all the others held. Each is for r²SCAN+rVV10's own states, and needn't suit a method whose value is between others.", "warnings": "The optimiser's points go through the program's interface for dynamics, which can warn of a trajectory's energy whenever the search jumps to an unrelated structure. A real change of electronic state at a given structure shows against its single point, and is then listed as a doubt."}, "known_errors": ["This sort of step missed our check against measurements. Against 3 measured activation energies of hydrides' and HCl's sticking on Si(001) and Ge(001), with zero-point terms added and the lowest of our mechanisms for each, r²SCAN+rVV10 was off by 0.33 eV on average (98% of their mean size), and too low in each. On the same structures the error was 0.26 eV (77%) in HSE06-D3(BJ), 0.21 eV (62%) in rev-vdW-DF2, 0.19 eV (57%) in RPBE. An apparent activation energy of sticking is only a rough measure of the saddle's energy from the gas.", "In 94 random steps of this kind, a second search with two to four times the tries found a path more than 0.1 eV lower, or one with no barrier, in 6, where barriers averaged 1.0 eV. Six slower ones hadn't ended, and neither search can find a mechanism that wasn't among its routes.", "On our structures, mostly of non-metals, VASP's single points repeated 133 of r²SCAN+rVV10's barriers to 0.008 eV on average (1% of their mean size), and 159 reaction energies to 0.012 eV (1%). A finer k-mesh moved such values by under 0.01 eV on average (under 1%), and by 0.17 eV at most.", "Energies are electronic ones, extrapolated to no smearing, with no zero-point, thermal or entropy terms and no spin–orbit coupling. They hold for this slab and coverage, and the slab's size wasn't varied for this case."], "reacting_bonds": {"site_and_mechanism": "SiHCl₂ goes to a surface Ge atom and Cl to the other", "bonds_to_form": ["Si159–Ge12", "Cl160–Ge11"], "bonds_to_break": ["Si159–Cl160"]}, "outcome": "One saddle was found on the path.", "values": [{"quantity": "barrier", "definition": "The energy of the saddle less that of the adsorbed complex. The path itself starts 0.05 eV above the latter, and no barrier between those two was calculated.", "eV": {"r²SCAN+rVV10": 0.45, "HSE06-D3(BJ)": 0.49, "rev-vdW-DF2": 0.53, "RPBE": 0.48, "ωB97M-V on a cluster": 0.59}, "agreement": "The slab's 3 methods with dispersion span 0.08 eV, or 18% of r²SCAN+rVV10's value.", "zero_point_term_to_add_eV": {"r²SCAN+rVV10": -0.01}}, {"quantity": "saddle's energy from the gas", "definition": "The energy of the saddle less that of the reactants apart. It's negative where the saddle lies below the gas's level.", "eV": {"r²SCAN+rVV10": 0.01, "HSE06-D3(BJ)": -0.12, "rev-vdW-DF2": 0.11, "RPBE": 0.75, "ωB97M-V on a cluster": 0.0}, "agreement": "The slab's 3 methods with dispersion disagree on the sign, and span 0.23 eV.", "zero_point_term_to_add_eV": {"r²SCAN+rVV10": 0.0}}, {"quantity": "reverse barrier", "definition": "The energy of the saddle less that of the path's end.", "eV": {"r²SCAN+rVV10": 1.64, "HSE06-D3(BJ)": 1.73, "rev-vdW-DF2": 1.45, "RPBE": 1.4, "ωB97M-V on a cluster": 1.75}, "agreement": "The slab's 3 methods with dispersion span 0.28 eV, or 17% of r²SCAN+rVV10's value.", "zero_point_term_to_add_eV": {"r²SCAN+rVV10": -0.02}}, {"quantity": "largest rise", "definition": "Each method's own largest rise from one state to a later one, between the reactants and the products, among the states that it calculated. In r²SCAN+rVV10 it's from the adsorbed complex to the saddle.", "eV": {"r²SCAN+rVV10": 0.45, "HSE06-D3(BJ)": 0.49, "rev-vdW-DF2": 0.53, "RPBE": 0.75, "ωB97M-V on a cluster": 0.59}, "agreement": "The slab's 3 methods with dispersion span 0.08 eV, or 18% of r²SCAN+rVV10's value.", "zero_point_term_to_add_eV": {"r²SCAN+rVV10": -0.01}}, {"quantity": "adsorption energy", "definition": "The energy of the adsorbed complex less that of the reactants apart. It's negative where the gas binds, before it reacts. Only places near the reacting sites were searched.", "eV": {"r²SCAN+rVV10": -0.44, "HSE06-D3(BJ)": -0.62, "rev-vdW-DF2": -0.42, "RPBE": 0.27, "ωB97M-V on a cluster": -0.59}, "agreement": "The slab's 3 methods with dispersion agree on the sign, and span 0.20 eV, or 45% of r²SCAN+rVV10's value. RPBE, without dispersion, has the opposite sign to r²SCAN+rVV10.", "zero_point_term_to_add_eV": {"r²SCAN+rVV10": 0.01}}, {"quantity": "reaction energy", "definition": "The energy of the path's end less that of the reactants apart. It's negative where the step releases energy. The product is the minimum in which this path ends, and may not be the lowest.", "eV": {"r²SCAN+rVV10": -1.62, "HSE06-D3(BJ)": -1.86, "rev-vdW-DF2": -1.34, "RPBE": -0.65, "ωB97M-V on a cluster": -1.75}, "agreement": "The slab's 3 methods with dispersion agree on the sign, and span 0.52 eV, or 32% of r²SCAN+rVV10's value. RPBE, without dispersion, has the same sign as r²SCAN+rVV10.", "zero_point_term_to_add_eV": {"r²SCAN+rVV10": 0.01}}, {"quantity": "reaction energy to the lowest product found", "definition": "The same equation's energy, to the lowest product of a separate search over sites and conformers, which a learned potential proposed and DFT relaxed. No path to that product was calculated. This case's series take this value. Its route or site, before it relaxed: SiHCl₂ goes to a surface Ge atom and Cl to the other. In it Ge11 is bonded to Si159, Si27, Ge23 and Ge12; Ge12 is bonded to Cl160, Ge24, Ge28 and Ge11; Si159 is bonded to H163, Cl162, Cl161 and Ge11; Cl160 is bonded to Ge12. It's the lower of the two in r²SCAN+rVV10, but in RPBE the product of the plain reaction energy lies lower.", "eV": {"r²SCAN+rVV10": -1.7, "HSE06-D3(BJ)": -1.94, "rev-vdW-DF2": -1.4, "RPBE": -0.6}, "agreement": "The slab's 3 methods with dispersion agree on the sign, and span 0.54 eV, or 32% of r²SCAN+rVV10's value. RPBE, without dispersion, has the same sign as r²SCAN+rVV10."}], "rate_constants": {"about": "log₁₀ of rates in s⁻¹ over one saddle at one site, by harmonic transition-state theory. Each takes its method's energies, and r²SCAN+rVV10's quantum vibrations of the atoms that the zero-point terms cover, with those under 50 cm⁻¹ raised to that. The spread is that of the methods with dispersion. It isn't the whole error, since tunnelling, other paths, anharmonic motion and the other atoms' entropy are left out. None is given where a barrier is too low for the theory, or from a molecule that the method binds by under 3kT. They haven't been checked against measurements, and aren't rates of growth or etching.", "tables": [{"of": "From the gas over the saddle. It's for a free site and an ideal gas at 1 Torr, and holds while adsorbed molecules mostly desorb again. None is given where they would mostly fill the site.", "rates": [{"celsius": 400, "log10_per_second": {"r²SCAN+rVV10": 0.3, "HSE06-D3(BJ)": 1.3, "rev-vdW-DF2": -0.5, "RPBE": -5.2, "ωB97M-V on a cluster": 0.4}, "spread_in_decades": 1.8}, {"celsius": 600, "log10_per_second": {"r²SCAN+rVV10": 0.5, "HSE06-D3(BJ)": 1.3, "rev-vdW-DF2": -0.1, "RPBE": -3.7, "ωB97M-V on a cluster": 0.6}, "spread_in_decades": 1.4}, {"celsius": 800, "log10_per_second": {"r²SCAN+rVV10": 0.7, "HSE06-D3(BJ)": 1.3, "rev-vdW-DF2": 0.2, "RPBE": -2.8, "ωB97M-V on a cluster": 0.7}, "spread_in_decades": 1.1}, {"celsius": 1000, "log10_per_second": {"r²SCAN+rVV10": 0.8, "HSE06-D3(BJ)": 1.4, "rev-vdW-DF2": 0.4, "RPBE": -2.1, "ωB97M-V on a cluster": 0.9}, "spread_in_decades": 1.0}]}, {"of": "From the adsorbed complex over the saddle. The molecule can desorb instead, so this doesn't rank gases by how readily they react.", "rates": [{"celsius": 400, "log10_per_second": {"r²SCAN+rVV10": 8.3, "HSE06-D3(BJ)": 8.0, "rev-vdW-DF2": 7.7, "RPBE": null, "ωB97M-V on a cluster": 7.2}, "spread_in_decades": 1.1}, {"celsius": 600, "log10_per_second": {"r²SCAN+rVV10": 9.1, "HSE06-D3(BJ)": 8.8, "rev-vdW-DF2": 8.6, "RPBE": null, "ωB97M-V on a cluster": 8.2}, "spread_in_decades": 0.9}, {"celsius": 800, "log10_per_second": {"r²SCAN+rVV10": 9.5, "HSE06-D3(BJ)": 9.3, "rev-vdW-DF2": 9.1, "RPBE": null, "ωB97M-V on a cluster": 8.9}, "spread_in_decades": 0.6}, {"celsius": 1000, "log10_per_second": {"r²SCAN+rVV10": 9.9, "HSE06-D3(BJ)": 9.7, "rev-vdW-DF2": 9.5, "RPBE": null, "ωB97M-V on a cluster": 9.3}, "spread_in_decades": 0.6}]}, {"of": "Backwards from the path's end over the saddle.", "rates": [{"celsius": 400, "log10_per_second": {"r²SCAN+rVV10": 0.1, "HSE06-D3(BJ)": -0.6, "rev-vdW-DF2": 1.5, "RPBE": 1.9, "ωB97M-V on a cluster": -0.8}, "spread_in_decades": 2.3}, {"celsius": 600, "log10_per_second": {"r²SCAN+rVV10": 2.9, "HSE06-D3(BJ)": 2.3, "rev-vdW-DF2": 4.0, "RPBE": 4.3, "ωB97M-V on a cluster": 2.2}, "spread_in_decades": 1.8}, {"celsius": 800, "log10_per_second": {"r²SCAN+rVV10": 4.6, "HSE06-D3(BJ)": 4.2, "rev-vdW-DF2": 5.5, "RPBE": 5.8, "ωB97M-V on a cluster": 4.1}, "spread_in_decades": 1.4}, {"celsius": 1000, "log10_per_second": {"r²SCAN+rVV10": 5.8, "HSE06-D3(BJ)": 5.5, "rev-vdW-DF2": 6.6, "RPBE": 6.8, "ωB97M-V on a cluster": 5.4}, "spread_in_decades": 1.2}]}]}, "states": {"about": "All of these are r²SCAN+rVV10's, unless a key names another method. An atom's number is its place in the cell, and a bonded neighbour is any atom within about 1.3 times the sum of the covalent radii, which at a saddle can be a mere contact. Energies count from the surface before the step, with any arriving gas far away. An imaginary wavenumber is from DFT's curvature along a direction that the optimiser's model gave, so its size is a lower limit. Stiff vibrations are the harmonic ones above 1300 cm⁻¹, of the atoms around the reacting bonds alone. Bader's charges are left out where their basins were doubtful, and on a slab with covalent bonds between like atoms, where their signs can mislead. Löwdin's are on another scale, and are too positive by the electrons that their orbitals miss, as their mean shows. A slab's gap and edges are those of the whole thin slab at its k-points, surface states and underside included, so they aren't the material's own. Those points omit Γ, so they can overstate even the slab's gap, and serve only to compare states. Where a molecule has no bound empty level, its LUMO is a state of its box. The dipole is the whole cell's, and is positive where its positive end is on top.", "in_order": [{"state": "the surface before the step", "is": "a minimum", "bonded_neighbours_Å": {"Ge11": "Si27 2.46, Ge12 2.48, Ge23 2.50", "Ge12": "Ge24 2.40, Ge28 2.41, Ge11 2.48"}, "loewdin_charges_e": {"Ge11": -0.13, "Ge12": 0.22, "mean of all atoms": 0.03}, "gap_eV": {"r²SCAN+rVV10": 1.13, "HSE06-D3(BJ)": 1.54}, "band_edges_from_the_vacuum_eV": {"r²SCAN+rVV10": {"highest_filled": -5.02, "lowest_empty": -3.89}, "HSE06-D3(BJ)": {"highest_filled": -5.21, "lowest_empty": -3.67}}, "dipole_e_Å": 0.19}, {"state": "the arriving gas", "is": "a molecule of SiHCl₃", "lengths_Å": {"Si159–Cl160": 2.03}, "stiff_vibrations_per_cm": [2303], "bonded_neighbours_Å": {"Si159": "H163 1.47, Cl162 2.03, Cl160 2.03, Cl161 2.03", "Cl160": "Si159 2.03"}, "loewdin_charges_e": {"Si159": 1.09, "Cl160": -0.22, "mean of all atoms": 0.07}, "homo_lumo_gap_eV": {"r²SCAN+rVV10": 7.45, "HSE06-D3(BJ)": 8.21}}, {"state": "the adsorbed complex", "is": "a minimum off the path, the lowest that was found with the gas whole, which may lie at another site", "energy_eV": -0.44, "lengths_Å": {"Si159–Cl160": 2.03, "Cl161–Ge12": 3.24, "Cl161–Ge28": 3.8}, "stiff_vibrations_per_cm": [2286], "bonded_neighbours_Å": {"Ge12": "Ge24 2.41, Ge28 2.41, Ge11 2.49", "Ge28": "Si44 2.38, Si43 2.40, Ge12 2.41, Ge16 2.41", "Si159": "H163 1.47, Cl162 2.02, Cl160 2.03, Cl161 2.05", "Cl160": "Si159 2.03", "Cl161": "Si159 2.05"}, "loewdin_charges_e": {"Ge12": 0.21, "Ge28": -0.07, "Si159": 1.06, "Cl160": -0.2, "Cl161": -0.19, "mean of all atoms": 0.03}, "gap_eV": {"r²SCAN+rVV10": 1.25, "HSE06-D3(BJ)": 1.67}, "dipole_e_Å": 0.2}, {"state": "the path's start", "is": "a minimum", "energy_eV": -0.39, "lengths_Å": {"Si159–Ge12": 4.01, "Cl160–Ge11": 2.99, "Si159–Cl160": 2.06}}, {"state": "the saddle", "is": "a saddle", "energy_eV": 0.01, "lengths_Å": {"Si159–Ge12": 2.82, "Cl160–Ge11": 2.5, "Si159–Cl160": 2.2}, "angles_deg": {"Cl160–Si159–Ge12": 84, "Si159–Cl160–Ge11": 102}, "imaginary_wavenumber_per_cm": 64, "stiff_vibrations_per_cm": [2252], "bonded_neighbours_Å": {"Ge11": "Si27 2.37, Ge23 2.41, Ge12 2.47, Cl160 2.50", "Ge12": "Ge24 2.45, Ge28 2.46, Ge11 2.47, Si159 2.82", "Si159": "H163 1.47, Cl162 2.05, Cl161 2.10, Cl160 2.20, Ge12 2.82", "Cl160": "Si159 2.20, Ge11 2.50"}, "loewdin_charges_e": {"Ge11": 0.21, "Ge12": -0.13, "Si159": 0.95, "Cl160": -0.11, "mean of all atoms": 0.03}, "gap_eV": {"r²SCAN+rVV10": 1.76, "HSE06-D3(BJ)": 2.19}, "dipole_e_Å": -0.14}, {"state": "the path's end", "is": "a minimum", "energy_eV": -1.62, "lengths_Å": {"Si159–Ge12": 2.37, "Cl160–Ge11": 2.19, "Si159–Cl160": 4.57}, "stiff_vibrations_per_cm": [2211], "bonded_neighbours_Å": {"Ge11": "Cl160 2.19, Si27 2.39, Ge23 2.42, Ge12 2.50", "Ge12": "Si159 2.37, Ge24 2.42, Ge28 2.42, Ge11 2.50", "Si159": "H163 1.48, Cl161 2.04, Cl162 2.06, Ge12 2.37", "Cl160": "Ge11 2.19"}, "loewdin_charges_e": {"Ge11": 0.3, "Ge12": -0.07, "Si159": 0.83, "Cl160": -0.27, "mean of all atoms": 0.03}, "gap_eV": {"r²SCAN+rVV10": 1.86, "HSE06-D3(BJ)": 2.28}, "dipole_e_Å": -0.13}]}, "structures": {"about": "Positions in Å of the reacting groups and the atoms that hold them, with the vacuum along +z. The slab is periodic in its plane, so two bonded atoms may be printed a cell apart. The minima and saddles are r²SCAN+rVV10's.", "the path's start": "Ge11 8.77 7.74 15.02; Ge12 11.17 7.75 15.76; Ge23 7.78 5.73 14.13; Ge24 11.47 5.85 14.17; Si27 7.84 9.68 13.99; Ge28 11.46 9.52 14.03; Si159 8.64 7.83 18.87; Cl160 7.12 7.98 17.49; Cl161 7.86 8.17 20.71; Cl162 9.41 5.95 18.78; H163 9.66 8.83 18.56", "the saddle": "Ge11 8.63 7.74 15.04; Ge12 11.04 7.73 15.60; Ge23 7.76 5.69 14.13; Ge24 11.50 5.80 14.17; Si27 7.82 9.71 14.00; Ge28 11.48 9.56 14.02; Si159 10.28 7.95 18.31; Cl160 8.23 7.97 17.50; Cl161 9.56 8.22 20.26; Cl162 11.12 6.09 18.52; H163 11.06 9.19 18.21", "the path's end": "Ge11 8.42 7.76 15.30; Ge12 10.91 7.72 15.36; Ge23 7.79 5.74 14.12; Ge24 11.48 5.74 14.11; Si27 7.83 9.68 14.02; Ge28 11.46 9.62 13.96; Si159 12.08 8.02 17.41; Cl160 7.51 7.86 17.29; Cl161 10.87 8.67 18.92; Cl162 12.98 6.25 17.95; H163 13.17 9.01 17.25"}, "run_times": ["relaxations with the learned potential PET-MAD and D3(BJ) (158 atoms): 39 s on 8 vCPUs (AMD EPYC).", "r²SCAN+rVV10 relaxation in our DFT code, with the learned potential PET-MAD choosing the steps, 9 runs (158 to 163 atoms): 91 to 224 s each on 16 vCPUs (AMD EPYC, Intel Xeon).", "r²SCAN+rVV10 single point in our DFT code, with a search for lower electronic states, 12 runs (158 to 163 atoms): 181 to 532 s each on 16 vCPUs (AMD EPYC, AMD EPYC 9755, Intel Xeon).", "search for the step's paths with the learned potential PET-MAD and D3(BJ) (163 atoms): 4,162 s on 16 vCPUs (AMD EPYC).", "r²SCAN+rVV10 relaxation of a molecule in our DFT code, with the learned potential PET-MAD choosing the steps (5 atoms): 15 s on 8 vCPUs (AMD EPYC).", "r²SCAN+rVV10 single point of a molecule in our DFT code, with a search for lower electronic states (5 atoms): 18 s on 8 vCPUs (AMD EPYC).", "r²SCAN+rVV10 search for saddles and their ends in our DFT code, with the learned potential PET-MAD choosing the steps (163 atoms): 1,166 s on 16 vCPUs (AMD EPYC).", "search for the lowest product with the learned potential PET-MAD and D3(BJ) (163 atoms): 434 s on 16 vCPUs (AMD EPYC).", "rev-vdW-DF2 single point in our DFT code, with a search for lower electronic states, 2 runs (158 to 163 atoms): 116 to 279 s each on 16 vCPUs (AMD EPYC, AMD EPYC 9755).", "RPBE single point in our DFT code, with a search for lower electronic states, 2 runs (158 to 163 atoms): 159 to 231 s each on 16 vCPUs (AMD EPYC, AMD EPYC 9755).", "HSE06-D3(BJ) single point in our DFT code, with a search for lower electronic states (163 atoms): 35 s on one H100.", "ωB97M-V single point in our DFT code, with a search for lower electronic states (163 atoms): 108 s on one H100.", "rev-vdW-DF2 single point of a molecule in our DFT code, with a search for lower electronic states (5 atoms): 12 s on 8 vCPUs (AMD EPYC).", "RPBE single point of a molecule in our DFT code, with a search for lower electronic states (5 atoms): 7 s on 8 vCPUs (AMD EPYC).", "HSE06-D3(BJ) single point of a molecule in our DFT code, with a search for lower electronic states (5 atoms): 16 s on 8 vCPUs (AMD EPYC).", "HSE06-D3(BJ) single point in our DFT code, with a search for lower electronic states (158 atoms): 27 s on one H200.", "rev-vdW-DF2 single points on 3 structures in our DFT code, with a search for lower electronic states (163 atoms): 413 s on 16 vCPUs (AMD EPYC).", "RPBE single points on 3 structures in our DFT code, with a search for lower electronic states (163 atoms): 395 s on 16 vCPUs (AMD EPYC).", "HSE06-D3(BJ) single points on 3 structures in our DFT code, with a search for lower electronic states (163 atoms): 103 s on one H200.", "r²SCAN+rVV10 force constants by finite differences in our DFT code, 4 runs (158 to 163 atoms): 944 to 1,997 s each on 16 vCPUs (AMD EPYC).", "r²SCAN+rVV10 force constants by finite differences in our DFT code (5 atoms): 65 s on 8 vCPUs (AMD EPYC).", "single points of a molecule or a capped cluster in HSE06-D3(BJ), ωB97M-V, r²SCAN+rVV10, in a triple-zeta basis, in our DFT code, 2 runs (5 to 21 atoms): 5 to 40 s each on 8 vCPUs (AMD EPYC).", "single points of a molecule or a capped cluster in HSE06-D3(BJ), ωB97M-V, r²SCAN+rVV10, in a triple-zeta basis, in our DFT code, 3 runs (26 atoms): 44 to 49 s each on 16 vCPUs (AMD EPYC)."]}